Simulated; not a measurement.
{"formula": "C12H18MoS6", "space_group": "P-1", "property": "band gap", "method": {"name": "HSE06, without phonons or spin–orbit coupling, but for the values that name the coupling", "program": "dft", "known_error": ""}, "values": {"band_gap_eV": 1.71, "gap_type": "direct", "valence_top_at": "Γ", "conduction_bottom_at": "Γ", "least_direct_gap_eV": 1.71, "band_gap_with_spin_orbit_eV": 1.71}, "structure": {"cell": {"a": 6.993, "b": 8.846, "c": 14.493, "alpha": 82.43, "beta": 83.09, "gamma": 71.64}, "sites": [["Mo", "2i", 0.2321, 0.0361, 0.2527], ["C", "2i", 0.0374, 0.7913, 0.5625], ["C", "2i", 0.124, 0.5331, 0.2472], ["C", "2i", 0.1565, 0.1944, 0.4557], ["C", "2i", 0.1427, 0.3233, 0.9533], ["C", "2i", 0.1974, 0.258, 0.5396], ["C", "2i", 0.2121, 0.6669, 0.2475], ["C", "2i", 0.2179, 0.714, 0.4994], ["C", "2i", 0.2181, 0.248, 0.046], ["C", "2i", 0.4091, 0.6394, 0.2667], ["C", "2i", 0.4277, 0.7476, 1.0086], ["C", "2i", 0.4171, 0.2155, 0.0637], ["C", "2i", 0.451, 0.5258, 0.7132], ["H", "2i", -0.022, 0.362, 0.9568], ["H", "2i", 0.0355, 0.4215, 0.7654], ["H", "2i", 0.1389, 0.4578, 0.3139], ["H", "2i", 0.0983, 0.3801, 0.5467], ["H", "2i", 0.1681, 0.1845, 0.6035], ["H", "2i", 0.1951, 0.4268, 0.9278], ["H", "2i", 0.2042, 0.4541, 0.1936], ["H", "2i", 0.1906, 0.7549, 0.4263], ["H", "2i", 0.2539, 0.5834, 0.5076], ["H", "2i", 0.1987, 0.2373, 0.901], ["H", "2i", 0.2861, 0.7651, 0.9783], ["H", "2i", 0.3081, 0.5236, 0.6917], ["H", "2i", 0.3498, 0.744, 0.5146], ["H", "2i", 0.354, 0.2568, 0.537], ["H", "2i", 0.3965, 0.8264, 0.0645], ["H", "2i", 0.4178, 0.593, 0.7745], ["H", "2i", 0.4807, 0.6247, 0.0417], ["H", "2i", 0.4814, 0.4046, 0.3417], ["S", "2i", 0.0476, 0.2034, 0.132], ["S", "2i", 0.0654, 0.8581, 0.2172], ["S", "2i", 0.0768, 0.8759, 0.6551], ["S", "2i", 0.3578, 0.0876, 0.387], ["S", "2i", 0.4925, 0.1341, 0.1723], ["S", "2i", 0.5047, 0.7963, 0.2616]], "relaxed_in": "r²SCAN+rVV10", "starting_structure": "a measured one from the Crystallography Open Database"}, "ground_state": {"method": "r²SCAN+rVV10", "program": "dft", "energy_above_hull_meV_per_atom": 113, "band_gap_eV": 1.16, "magnetic_order": "none"}, "notes_on_the_results": {"notes": ["Spin–orbit coupling doesn't change the gap in r²SCAN on this structure, and so is taken not to change HSE06's."]}, "run_times": {"this_property": ["HSE06 single point with band energies (74 atoms, 12 k-points, bands at 7 k-points): 55 s on 32 vCPUs (Intel Xeon).", "r²SCAN single point, 2 runs (74 atoms): 8 s (18 k-points) and 46 s (60 k-points) on 16 vCPUs.", "r²SCAN single point with band energies, 2 runs (74 atoms, 18 k-points): 17 s (bands at 36 k-points) and 22 s (bands at 55 k-points) on 16 vCPUs (AMD EPYC).", "r²SCAN+SOC single point with band energies (74 atoms, 18 k-points, with a search for the band edges over many further k-points): 63 s on 16 vCPUs (Intel Xeon).", "Together these used 71 vCPU-minutes.", "Of these, the runs added for a study of the band edges with spin–orbit coupling (methods run: r²SCAN, r²SCAN+SOC) used 42 vCPU-minutes.", "A calculation may also rest on runs that weren't added for it."]}}